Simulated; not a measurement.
{"formula": "Ta6Ru5Rh", "space_group": "C2/m", "property": "Mössbauer parameters", "of": {"nucleus": "99Ru"}, "method": {"name": "r²SCAN", "program": "dft", "known_error": "In our tests its isomer shifts missed 11 measured ones by 0.06 mm/s on average, of a range of 1.9."}, "notes": ["The parameters are for atoms at rest. Velocities are for the γ ray of 89.4 keV. The coupling is eQVzz, for the excited level's tabulated quadrupole moment Q of +231 mb (Stone, IAEA, INDC(NDS)-0833, 2021). A site's number counts its element's sites in the structure's order.", "The isomer shift is against Ru metal, from the density at the nucleus by a straight line that is fitted to the measured shifts of 11 sites. Four of those are complex ions, which we calculated in salts of our own choice. We haven't compared this nucleus's calculated couplings with measured ones.", "Spin–orbit coupling is left out, which can move the gradients at and beside Ta. In our tests it moved some heavy elements' by next to nothing, and Bi's in Bi₂Se₃ by over half."], "values": {"sites": {"Ru1": {"isomer_shift_mm_per_s": 0.06, "quadrupole_coupling_mm_per_s": 0.7, "Vzz_1e21_V_per_m2": 9.03, "asymmetry": 0.12, "Vzz_axis": "at 28° to its shortest bond (to Ta)"}, "Ru2": {"isomer_shift_mm_per_s": 0.01, "quadrupole_coupling_mm_per_s": -0.43, "Vzz_1e21_V_per_m2": -5.53, "asymmetry": 0.07, "Vzz_axis": "at 56° to its shortest bond (to Ta)"}, "Ru3": {"isomer_shift_mm_per_s": -0.01, "quadrupole_coupling_mm_per_s": -0.45, "Vzz_1e21_V_per_m2": -5.81, "asymmetry": 0.01, "Vzz_axis": "at 55° to its shortest bond (to Ta)"}}, "mean_isomer_shift_mm_per_s": 0.01}, "structure": {"cell": {"a": 14.348, "b": 4.31, "c": 6.999, "beta": 119.21}, "sites": [["Ta", "4i", 0.159, 0, 0.912], ["Ta", "4i", 0.1805, 0, 0.4307], ["Ta", "4i", 0.4758, 0, 0.7314], ["Ru", "2a", 0, 0, 0], ["Ru", "4i", 0.3328, 0, 0.8647], ["Ru", "4i", 0.3367, 0, 0.3038], ["Rh", "2c", 0, 0, 0.5]], "relaxed_in": "r²SCAN", "starting_structure": "a calculated one from the Alexandria database"}, "ground_state": {"method": "r²SCAN", "program": "dft", "energy_above_hull_meV_per_atom": 16, "magnetic_order": "none"}, "notes_on_the_results": {"notes": ["By Löwdin's projections, Ru1's d orbitals hold 7.36 electrons, and dxy + dx²−y² − (dxz + dyz)/2 − dz² is +0.01, with z along the axis of Vzz; Ru2's d orbitals hold 7.32 electrons, and dxy + dx²−y² − (dxz + dyz)/2 − dz² is −0.06, with z along the axis of Vzz; Ru3's d orbitals hold 7.33 electrons, and dxy + dx²−y² − (dxz + dyz)/2 − dz² is −0.05, with z along the axis of Vzz. These counts move charge from anions to cations, so they compare only between sites with like neighbours, and to about 0.03 electron. A positive imbalance makes Vzz more positive, but uneven p orbitals, which aren't counted, often outweigh it."]}, "run_times": {"this_property": ["r²SCAN single point with electric field gradients, 2 runs (12 atoms): 16 s (480 k-points) and 25 s (1,125 k-points) on 16 vCPUs (AMD EPYC).", "r²SCAN single point (12 atoms, 480 k-points): 21 s on 16 vCPUs (AMD EPYC).", "Together these used 17 vCPU-minutes."]}}